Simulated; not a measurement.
{"formula": "BaIrCuGa2", "space_group": "P4/mmm", "property": "plasma frequency and Fermi velocity", "method": {"name": "r²SCAN", "program": "The DFT code and BoltzTraP2 26.3.1", "known_error": "In our tests on 28 metals, its plasma frequencies missed the measured ones by 13% in the median and were mostly too high, most of all in the magnets Fe and FeSn, at 1.7 and 2.6 times the measured."}, "notes": ["BoltzTraP2 interpolated the bands from 1089 irreducible k-points. The sums over the Fermi surface are at 300 K, without spin–orbit coupling. The plasma frequency is Drude's, unscreened. All electrons are taken to have one mean free path λ, which isn't calculated. Correlations that make electrons heavier are left out."], "values": {"plasma_frequency_eV": 2.8, "rms_fermi_velocity_1e5_m_per_s": 4.64, "resistivity_times_mean_free_path_1e-16_ohm_m2": 34.8, "lowest_plasma_frequency_eV": 2.42, "highest_plasma_frequency_eV": 2.98, "resistivity_times_mean_free_path_along_best_axis_1e-16_ohm_m2": 33.4, "resistivity_times_mean_free_path_along_worst_axis_1e-16_ohm_m2": 37.9}, "structure": {"cell": {"a": 4.737, "c": 5.072}, "sites": [["Ba", "1a", 0, 0, 0], ["Ir", "1d", 0.5, 0.5, 0.5], ["Cu", "1c", 0.5, 0.5, 0], ["Ga", "2e", 0, 0.5, 0.5]], "relaxed_in": "r²SCAN", "starting_structure": "a calculated one from the Alexandria database"}, "ground_state": {"method": "r²SCAN", "program": "dft", "energy_above_hull_meV_per_atom": 75, "magnetic_order": "none"}, "notes_on_the_results": {"notes": ["The plasma frequency is 2.98 eV in the ab plane and 2.42 along c, with a root mean square of 2.80. On their own k-mesh, these sums have 0.32 states per eV and atom at the Fermi level.", "The resistivity times λ is 33.4 × 10⁻¹⁶ Ω m² in the ab plane and 37.9 along c, with a harmonic mean of 34.8."]}, "run_times": {"this_property": ["r²SCAN single point with band energies, 5 runs (5 atoms, 360 k-points): from 13 s (bands at 70 k-points) to 17 s (bands at 320 k-points) on 4 vCPUs (AMD EPYC), summing to 74 s.", "r²SCAN single point with band energies, 2 runs (5 atoms, 360 k-points): 7 s (bands at 420 k-points) and 10 s (bands at 1,089 k-points) on 16 vCPUs (AMD EPYC).", "BoltzTraP2, band interpolation and Boltzmann transport, 4 runs (5 atoms, 2 bands): from 7 s (70 irreducible k-points) to 10 s (1,089 irreducible k-points) on 4 vCPUs (Intel Xeon), summing to 31 s.", "Together these used 12 vCPU-minutes."]}}